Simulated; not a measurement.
{"formula": "MgRu2O6", "space_group": "P-31m", "property": "magnetic ground state among collinear orders", "method": {"name": "r²SCAN", "program": "dft", "known_error": "On insulators without a U in our tests, it told rightly whether a magnet has a net moment or is an antiferromagnet in 124 of 135, missed measured ordered moments by 0.4 μB on average, and gave an order to 9 of 22 that really have none. Its competing phases and elements may have used one too. Put on one zero, their energies agreed within 0.13 meV per atom in nine of ten, but about one magnetic run in fifty ended in another state."}, "notes": ["The moments are spins alone, and a site's is that within a sphere whose radius is about 0.4 of its atom's shortest bond. That holds only a third to three quarters of a 4d or 5d ion's spin."], "caution": "Some of these results are doubtful; see the notes after them.", "structure": {"cell": {"a": 5.033, "c": 4.483}, "sites": [["Mg", "1a", 0, 0, 0], ["Ru", "2d", "1/3", "2/3", 0.5], ["O", "6k", 0.3513, 0, 0.2651]], "relaxed_in": "r²SCAN", "starting_structure": "a guess, made by putting other elements into another crystal's structure, and relaxing or resizing it with learned potentials"}, "values": {"magnetic_order": "antiferromagnetic", "kind_of_order_is_decided_in_this_method": true, "net_moment_μB_per_formula_unit": 0.0, "site_moments_μB": {"Ru": [1.46, -1.46]}, "list_of_orders": [{"order": "the ground state's order (spins opposed in all of the Ru–Ru pairs at 2.91 Å and all at 4.49 Å)", "energy_meV_per_magnetic_atom": -53}, {"order": "spins opposed in 2/3 of the Ru–Ru pairs at 2.91 Å and all at 4.49 Å", "energy_meV_per_magnetic_atom": -51}, {"order": "spins opposed in all of the Ru–Ru pairs at 2.91 Å and none at 4.49 Å", "energy_meV_per_magnetic_atom": -50}, {"order": "spins opposed in 1/3 of the Ru–Ru pairs at 2.91 Å and all at 4.49 Å", "energy_meV_per_magnetic_atom": -47}, {"order": "parallel spins", "energy_meV_per_magnetic_atom": 0}]}, "ground_state": {"method": "r²SCAN", "program": "dft", "energy_above_hull_meV_per_atom": 50}, "notes_on_the_results": {"notes": ["By their coarse meshes of k-points, the list's energies can be several meV off.", "The crystal lies 50 meV per atom above another structure of this formula, one from OQMD in space group P4_2/mnm.", "Spins are opposed in all of the Ru–Ru pairs at 2.91 Å.", "This is the lowest state found from nine collinear starts. The list's distances and energies, per Ru, are from rougher runs with fewer k-points, on the structure relaxed from parallel spins. With the two compared states relaxed and with the full k-points, this state lies 60 meV per Ru below parallel spins. The list leaves out further states, from −45 up.", "Without a U, the gap in r²SCAN of a compound with moments on an open d shell can be several times too narrow.", "The ground state leaves out spin–orbit coupling, which is strong on Ru, and can change or remove the moments, and with them the order and any gap."]}}